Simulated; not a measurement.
{"formula": "Zr3Ga2", "space_group": "P4/mbm", "property": "altermagnetism and spin splitting", "method": {"name": "r²SCAN", "program": "dft", "known_error": "Its classing of a given order agreed with a second analysis for all 137 antiferromagnets in our tests, so it is as sure as the calculated order and structure."}, "notes": ["The remaining notes are on the crystal's structure and ground state.", "r²SCAN can give a metal moments that are too large, or that the real one lacks, and can choose the wrong order."], "structure": {"cell": {"a": 7.326, "c": 3.725}, "sites": [["Zr", "2a", 0, 0, 0], ["Zr", "4h", 0.1768, 0.6768, 0.5], ["Ga", "4g", 0.3779, 0.8779, 0]], "relaxed_in": "r²SCAN", "starting_structure": "a measured one from the Crystallography Open Database"}, "values": {"is_altermagnet": false, "largest_spin_moment_within_a_sphere_μB": 0.57}, "ground_state": {"method": "r²SCAN", "program": "dft", "energy_above_hull_meV_per_atom": 0, "magnetic_order": "antiferromagnetic"}, "notes_on_the_results": {"notes": ["In the calculated order, spins are opposed in all of the Zr1–Zr1 pairs at 3.73 Å and in none at 5.18 Å. An element's sites are numbered as they come in the structure. The real crystal's pattern can be another.", "It isn't an altermagnet, since a translation takes one spin's atoms to the other's, which makes the two spins' bands the same at every k-point. None of the orders that were searched is one."]}}